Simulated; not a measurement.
{"series": "Loss of PEt3 from M(CO)5(PEt3) as a neutral molecule, in the gas", "what_changes": "the central atom, M", "about": "These values are gathered from the members' own records, and the series may have further members that aren't given here. A pair of members is compared in the methods that have both. The methods disagree on it if two put it in opposite orders, each by more than any stated margin, and it's otherwise too close to tell if one is within that margin. Signs are counted likewise. A percentage is null where the mean size is within the margin. Agreement between methods doesn't show that they're right.", "quantities": [{"quantity": "the reaction's enthalpy at 298 K, in kJ/mol", "methods_and_checks": ["Single points, in Gaussian bases, on PBE0-D3(BJ) structures, with shared vibrational and spin–orbit terms. CCSD(T) is in a triple-zeta basis, with MP2's correction to quadruple zeta. A member may never have been made. The check that follows covers only the members that are marked as within it. On 25 measured binding enthalpies of neutral ligands (mostly CO on transition metals, and amines and ethers on group 13), ωB97M-V is off by a mean of 13 kJ/mol (12%), and misses the marks that were set beforehand."], "members": [{"member": "Cr(CO)5(PEt3)", "note": "It's within the check. The DFT code warned of Cr(CO)5(PEt3) in CCSD(T) (failed full ci check), so that method's value is less sure.", "ωB97M-V": 202.4, "PBE0-D3(BJ)": 221.8, "r²SCAN-D4": 217.5, "ωB97M(2)": 238.6, "CCSD(T)": 224.3}, {"member": "W(CO)5(PEt3)", "note": "It's within the check.", "ωB97M-V": 230.7, "PBE0-D3(BJ)": 239.4, "r²SCAN-D4": 228.2, "ωB97M(2)": 243.5, "CCSD(T)": 232.6}], "agreement": {"margin": 4.0, "all methods": {"on_each_member's_sign": {"agree": 2, "disagree": 0}, "on_each_pair's_order": {"agree": 1, "disagree": 0}}, "PBE0-D3(BJ) against ωB97M-V": {"on_each_member's_sign": {"agree": 2, "disagree": 0}, "on_each_pair's_order": {"agree": 1, "disagree": 0}, "mean_difference": 14.1, "mean_absolute_difference_as_percent_of_the_mean_size": 6.5, "mean_absolute_difference_in_changes_between_members_as_percent_of_their_mean_size": 37.8}, "r²SCAN-D4 against ωB97M-V": {"on_each_member's_sign": {"agree": 2, "disagree": 0}, "on_each_pair's_order": {"agree": 1, "disagree": 0}, "mean_difference": 6.3, "mean_absolute_difference_as_percent_of_the_mean_size": 4.1, "mean_absolute_difference_in_changes_between_members_as_percent_of_their_mean_size": 62.2}, "ωB97M(2) against ωB97M-V": {"on_each_member's_sign": {"agree": 2, "disagree": 0}, "on_each_pair's_order": {"agree": 1, "disagree": 0}, "mean_difference": 24.5, "mean_absolute_difference_as_percent_of_the_mean_size": 11.3, "mean_absolute_difference_in_changes_between_members_as_percent_of_their_mean_size": 82.7}, "CCSD(T) against ωB97M-V": {"on_each_member's_sign": {"agree": 2, "disagree": 0}, "on_each_pair's_order": {"agree": 1, "disagree": 0}, "mean_difference": 11.9, "mean_absolute_difference_as_percent_of_the_mean_size": 5.5, "mean_absolute_difference_in_changes_between_members_as_percent_of_their_mean_size": 70.7}}}, {"quantity": "the length of the bond that breaks, in Å", "methods_and_checks": ["Relaxed in PBE0-D3(BJ), in the DFT code. On 33 measured gas-phase bond lengths, PBE0-D3(BJ) is off by a mean of 0.009 Å (0.5%), and passes the marks that were set beforehand."], "members": [{"member": "Cr(CO)5(PEt3)", "PBE0-D3(BJ)": 2.353}, {"member": "W(CO)5(PEt3)", "PBE0-D3(BJ)": 2.506}]}]}